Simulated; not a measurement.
{"formula": "CsLiCoSe2", "space_group": "I-4m2", "property": "magnetic ground state among collinear orders", "method": {"name": "r²SCAN+rVV10", "program": "dft", "known_error": "On insulators without a U in our tests, it told rightly whether a magnet has a net moment or is an antiferromagnet in 124 of 135, missed measured ordered moments by 0.4 μB on average, and gave an order to 9 of 22 that really have none. Its competing phases and elements may have used any of our builds. Put on one zero, their energies agreed within 0.13 meV per atom in nine of ten, but about one magnetic run in fifty ended in another state."}, "notes": ["The moments are spins alone, and a site's is that within a sphere whose radius is about 0.4 of its atom's shortest bond.", "Without a U, the gap in r²SCAN+rVV10 of a compound with moments on an open d shell can be several times too narrow."], "caution": "Some of these results are doubtful; see the notes after them.", "values": {"magnetic_order": "antiferromagnetic", "kind_of_order_is_decided_in_this_method": true, "net_moment_μB_per_formula_unit": 0.0, "site_moments_μB": {"Co": [2.33, -2.33]}, "list_of_orders": [{"order": "the ground state's order (spins opposed in all of the Co–Co pairs at 4.16 Å and half at 7.79 Å)", "energy_meV_per_magnetic_atom": -89}, {"order": "spins opposed in half of the Co–Co pairs at 4.16 Å and half at 7.79 Å", "energy_meV_per_magnetic_atom": -48}, {"order": "spins opposed in none of the Co–Co pairs at 4.16 Å and all at 7.79 Å", "energy_meV_per_magnetic_atom": -2.8}, {"order": "parallel spins", "energy_meV_per_magnetic_atom": 0}]}, "structure": {"cell": {"a": 4.143, "c": 14.417}, "sites": [["Cs", "2a", 0, 0, 0], ["Li", "2c", 0, 0.5, 0.25], ["Co", "2d", 0, 0.5, 0.75], ["Se", "4e", 0, 0, 0.3441]], "relaxed_in": "r²SCAN+rVV10", "starting_structure": "a calculated one from the Alexandria database"}, "ground_state": {"method": "r²SCAN+rVV10", "program": "dft", "energy_above_hull_meV_per_atom": 0}, "notes_on_the_results": {"notes": ["By their coarse meshes of k-points, the list's energies can be several meV off.", "Spins are opposed in all of the Co–Co pairs at 4.14 Å and in none at 5.86 Å. The spins form alternating (110) layers, 2.9 Å apart.", "This is the lowest state found from five collinear starts. The list's distances and energies, per Co, are from rougher runs with fewer k-points, on the structure relaxed from parallel spins. With the two compared states relaxed and with the full k-points, this state lies 92 meV per Co below parallel spins. The list leaves out the state without moments, which lies at +1384."]}}